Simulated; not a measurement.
{"formula": "Ca3RhIn3Ge2", "space_group": "P-62m", "property": "electric field gradients and quadrupole couplings", "method": {"name": "r²SCAN", "program": "dft", "known_error": "In our tests on 74 crystals, 83 quadrupole couplings of various elements lay typically 10% from the measured ones, and within 25% four times in five, though small ones can be far off."}, "notes": ["The gradients are for atoms at rest. Vzz is the tensor's principal value of largest size. A coupling is the size of eQVzz/h, for the isotope's tabulated quadrupole moment Q (Stone, IAEA, INDC(NDS)-0833, 2021).", "Spin–orbit coupling is left out, which can move the gradients at and beside In. In our tests it moved some heavy elements' by next to nothing, and Bi's in Bi₂Se₃ by over half."], "caution": "Some of these results are doubtful; see the notes after them.", "structure": {"cell": {"a": 7.339, "c": 4.392}, "sites": [["Ca", "3f", 0.4143, 0, 0], ["Rh", "1a", 0, 0, 0], ["In", "3g", 0.7579, 0, 0.5], ["Ge", "2d", "1/3", "2/3", 0.5]], "relaxed_in": "r²SCAN", "starting_structure": "a calculated one from the Alexandria database"}, "values": {"sites": {"Ca": {"Vzz_1e21_V_per_m2": 0.61, "asymmetry": 0.96, "isotope": "43Ca", "quadrupole_coupling_size_MHz": 0.6, "highest_NQR_line_MHz": 0.116}, "Rh": {"Vzz_1e21_V_per_m2": 4.43, "asymmetry": 0.0}, "In": {"Vzz_1e21_V_per_m2": -9.06, "asymmetry": 0.4, "Vzz_axis": "along c", "isotope": "115In", "quadrupole_coupling_size_MHz": 169, "highest_NQR_line_MHz": 27.8}, "Ge": {"Vzz_1e21_V_per_m2": -14.7, "asymmetry": 0.0, "isotope": "73Ge", "quadrupole_coupling_size_MHz": 69.4, "highest_NQR_line_MHz": 11.6}}}, "ground_state": {"method": "r²SCAN", "program": "dft", "energy_above_hull_meV_per_atom": 43, "magnetic_order": "none"}, "notes_on_the_results": {"notes": ["By Löwdin's projections, In's p orbital along the axis of Vzz holds 0.85 electrons, and the two across it 0.66 each on average. These counts move charge from anions to cations, so they compare only between sites with like neighbours, and to about 0.03 electron. In our tests an imbalance of under 0.2 electron followed the gradient poorly.", "At Ca, Rh and Ge, a coarser mesh of k-points may change the gradient by up to a quarter, or by 0.04 × 10²¹ V/m² where it is small.", "Where the asymmetry is near 1, Vzz's sign and axis say little."]}, "run_times": {"this_property": ["r²SCAN single point with electric field gradients (9 atoms, 2,299 k-points): 25 s on 16 vCPUs (AMD EPYC).", "r²SCAN single point with electric field gradients (9 atoms, 1,215 k-points): 45 s on 4 vCPUs (AMD EPYC).", "r²SCAN single point (9 atoms, 539 k-points): 30 s on 4 vCPUs (AMD EPYC).", "Together these used 12 vCPU-minutes."]}}